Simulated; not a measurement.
{"formula": "SrGaGe", "space_group": "P3m1", "property": "plasma frequency and Fermi velocity", "method": {"name": "r²SCAN", "program": "The DFT code and BoltzTraP2 26.3.1", "known_error": "In our tests on 28 metals, its plasma frequencies missed the measured ones by 13% in the median and were mostly too high, most of all in the magnets Fe and FeSn, at 1.7 and 2.6 times the measured."}, "notes": ["BoltzTraP2 interpolated the bands from 336 irreducible k-points. The sums over the Fermi surface are at 300 K, without spin–orbit coupling. The plasma frequency is Drude's, unscreened. All electrons are taken to have one mean free path λ, which isn't calculated. Correlations that make electrons heavier are left out."], "caution": "The crystal's structure or ground state is in some doubt; see the notes after the results.", "structure": {"cell": {"a": 4.242, "c": 4.803}, "sites": [["Sr", "1a", 0, 0, 0], ["Ga", "1b", "1/3", "2/3", 0.448], ["Ge", "1c", "2/3", "1/3", 0.5478]], "relaxed_in": "r²SCAN", "starting_structure": "a guess, made by putting other elements into a known structure and scaling its cell"}, "values": {"plasma_frequency_eV": 3.94, "rms_fermi_velocity_1e5_m_per_s": 6.24, "resistivity_times_mean_free_path_1e-16_ohm_m2": 20.4, "lowest_plasma_frequency_eV": 3.78, "highest_plasma_frequency_eV": 4.03, "resistivity_times_mean_free_path_along_best_axis_1e-16_ohm_m2": 19.5, "resistivity_times_mean_free_path_along_worst_axis_1e-16_ohm_m2": 22.5}, "ground_state": {"method": "r²SCAN", "program": "dft", "energy_above_hull_meV_per_atom": 13, "magnetic_order": "none"}, "notes_on_the_results": {"notes": ["The plasma frequency is 4.03 eV in the ab plane and 3.78 along c, with a root mean square of 3.94. On their own k-mesh, these sums have 0.38 states per eV and atom at the Fermi level.", "The resistivity times λ is 19.5 × 10⁻¹⁶ Ω m² in the ab plane and 22.5 along c, with a harmonic mean of 20.4.", "The remaining notes are on the crystal's structure and ground state.", "The crystal lies 13 meV per atom above another structure of this formula, one from the Materials Project in space group P6_3/mmc."]}, "run_times": {"this_property": ["r²SCAN single point with band energies, 3 runs (3 atoms, 648 k-points): from 14 s (bands at 131 k-points) to 15 s (bands at 320 k-points) on 4 vCPUs (AMD EPYC), summing to 43 s.", "BoltzTraP2, band interpolation and Boltzmann transport, 2 runs (3 atoms, 2 bands): 6 s (336 irreducible k-points) and 7 s (131 irreducible k-points) on 4 vCPUs (AMD EPYC).", "Together these used 3.7 vCPU-minutes."]}}